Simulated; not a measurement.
{"title": "Selective deposition: H₂ [hydrogen] on what MoCl₅ [molybdenum pentachloride] leaves on Si(100)-(2×1), with one H on each dimer atom", "notation": "A star marks what is bound to the surface. Where an atom is called the face's, it may be the fragment's.", "series": [{"series": "Selective deposition: H₂ [hydrogen] on what MoCl₅ [molybdenum pentachloride] leaves on each surface", "what_changes": "the surface"}, {"series": "Selective deposition: H₂ [hydrogen] on what each precursor leaves on Si(100)-(2×1), with one H on each dimer atom", "what_changes": "the precursor"}, {"series": "Selective deposition: each co-reactant on what MoCl₅ [molybdenum pentachloride] leaves on Si(100)-(2×1), with one H on each dimer atom", "what_changes": "the co-reactant"}], "method": {"slab": "The slab was cut from the bulk crystal, with 7 atomic layers and an H-capped back. The lowest 2 layers and their H are held. It carries the product of the fastest first reaction that was found, Si–H* + MoCl₅ → Si–MoCl₄* + HCl. For this record DFT relaxed all but the 32 held atoms of the slab's 84 (MoSi₅₆H₂₃Cl₄), in a periodic cell of 10.87 by 10.87 Å at 90° (1.18 nm²) that is 27.5 Å high.", "dft": "Plane-wave PAW DFT, with a cutoff of 510 eV (around which the plane waves fade out), a 2×2 mesh of k-points shifted from Γ by 0.5 and 0.5 of a step, Gaussian smearing of 0.01 eV and a dipole correction. Each gas is one molecule in a box, at the same cutoff. Structures were converged on r²SCAN+rVV10's own forces, to 0.03 eV/Å unless a doubt says otherwise, by our optimiser, in which a learned potential only chooses the next point. Each energy is then a single point with a search for lower electronic states, magnetic ones included. The values in HSE06-D3(BJ), optB88-vdW and rev-vdW-DF2 are such single points on r²SCAN+rVV10's structures, and not those methods' own minima or saddles. ωB97M-V was run only where r²SCAN+rVV10 gives the slab a gap of over 1.2 eV in all the states concerned.", "search_for_poses": "The bound state is the lowest unreacted one that the searches for reactions met, so only places near the reacting sites were tried.", "search_for_reactions": "The sorts of reaction were chosen by rule, from the molecule's groups and the face's sites. Each was searched with the potential PET-MAD (PET-MAD-S 1.6, learned from r²SCAN without spin), with D3(BJ) added, from many docked starts at a few sites of each kind, by climbing from half-made bonds and by driving them. A second search with a learned potential proposed further paths. DFT followed the likeliest paths of the likeliest sorts, going by their tops and by how firmly their products are held. A product is its own path's, and a lower one may lie at another site. A saddle has a negative curvature in DFT, and was followed down on both sides. No barrier was searched for between the gas, the bound state and a path's own start. A lower path, or another reaction altogether, may exist.", "warnings": "The optimiser's points go through the program's interface for dynamics, which can warn of a trajectory's energy whenever the search jumps to an unrelated structure. A real change of electronic state at a given structure shows against its single point, and is then listed as a doubt.", "states": "All of these are r²SCAN+rVV10's, unless a key names another method. An atom's number is its place in the cell, and a bonded neighbour is any atom within about 1.3 times the sum of the covalent radii, which at a saddle can be a mere contact. Energies count from the surface before the step, with any arriving gas far away. An imaginary wavenumber is from DFT's curvature along a direction that the optimiser's model gave, so its size is a lower limit. Bader's charges are left out where their basins were doubtful, and on a slab with covalent bonds between like atoms, where their signs can mislead. Löwdin's are on another scale, and are too positive by the electrons that their orbitals miss, as their mean shows. Atoms' moments are Hirshfeld's. A slab's gap and edges are those of the whole thin slab at its k-points, surface states and underside included, so they aren't the material's own. Those points omit Γ, so they can overstate even the slab's gap, and serve only to compare states. Where a molecule has no bound empty level, its LUMO is a state of its box. The dipole is the whole cell's, and is positive where its positive end is on top. Lists of vibrations hold the other atoms still, and so can give a smaller imaginary one. Positions are those of the molecule and the atoms that hold it, with the vacuum along +z."}, "known_errors": ["This method's transition states missed our check against measurements: r²SCAN+rVV10 put 18 of 19, mostly of small molecules on silicon and metals, lower against the gas than experiments do, and was off by 0.38 eV on average (76% of their mean size, or 3.7 decades in a rate at 250 °C), and rev-vdW-DF2 by 0.30 eV (59%). A second check judged r²SCAN+rVV10's mean errors by pass marks that we fixed beforehand. Its measurements are mostly of small molecules, and its desorptions mostly of weakly bound ones, near 200 K. The 55 free-energy barriers to desorption from metals were 22% off, mostly too high, which passes, but is no better than guessing one value for all (rev-vdW-DF2 was 30% off, mostly too low, and misses). Without Au and Ag r²SCAN+rVV10's error is 32%, which would miss. The 31 on bare oxides and graphite were 18% off, which passes (rev-vdW-DF2 was 29% off, and misses). The 20 prefactors of desorption were 1.5 decades off, mostly too high, which only just passes, but is no better than guessing one value for all. The 16 free-energy barriers to a first reaction on metals were 26% off, mostly too low, which misses (rev-vdW-DF2 was 26% off, mostly too low, and misses). The 14 free-energy barriers to a layer's decomposition on metals were 51% off, mostly too high, which misses, and is no better than guessing one value for all (rev-vdW-DF2 was 50% off, and misses). The worst was four times too high, in a perfect layer that left its fragments no free site, and 3 more layers gave no value. The 10 chances that a precursor reacts at a collision were 4.2 decades off, too high in 8, which misses, and is no better than guessing one value for all (rev-vdW-DF2 was 4.0 decades off, too high in 8, and misses). About half of those references are our estimates from the dose that saturates a face, whereas the calculation is for its best site. The 12 chances that H₂ or CH₄ reacts at a collision with a metal were 1.6 decades off, too high in 12, which passes (rev-vdW-DF2 was 1.0 decades off, too high in 10, and passes). The 43 full layers' densities were 27% off, which misses. On metals the outcome was right for 42 of 43 molecules that react on heating, and 18 of 27 that leave whole, which misses. Another 5 of its slowest cases hadn't ended. No rate was checked for a precursor of Mo, Ru or Hf, on a native oxide, or for any precursor on a layer.", "In r²SCAN+rVV10, 39 bound states moved by 0.02 eV on average (1% of the binding), and by 0.2 eV at most. The tops of 34 fastest reactions moved by 0.11 eV (11% of the barrier): four were lower by 0.1 to 0.5 eV, and three were higher, the worst by 0.8 and 1.2 eV. Once a slower reaction's top fell by 0.5 eV, which made it the fastest. Both searches share their potentials and their rules for sites, so they can miss the same path.", "Outside the rates, energies are electronic ones, extrapolated to no smearing, with no zero-point, thermal or entropy terms and no spin–orbit coupling. They hold for this slab and coverage, and the slab's size wasn't varied for this case.", "The face is one ideal slab, without steps, defects or impurities other than any that its description names, and it carries one such molecule in each cell.", "These are calculated steps on ideal slabs, and no forecast of whether or where a film grows, even where the methods agree. A rule that we built on such steps called 22 of 50 published cases of selective deposition rightly (44%), where always saying “no selectivity” gets 25.", "Our H-terminated Si(100) is taken to keep all its H, but a dimer's loss of H₂ costs only 2.2 eV on average in r²SCAN+rVV10. So a hot face has some bare dimers, whose reactions are left out, and can outweigh those that are given."], "doubts": ["This is the flat monohydride, whereas a wafer that was last cleaned in HF is rougher and richer in H."], "binding": {"value": {"quantity": "adsorption energy, which is negative where it binds. With its sign turned it's the barrier to desorption, if none lies in the way of adsorption", "eV": {"r²SCAN+rVV10": -0.03, "HSE06-D3(BJ)": -0.04, "optB88-vdW": -0.05, "rev-vdW-DF2": -0.03}, "agreement": "The slab's 4 methods with dispersion agree on the sign, and span 0.02 eV."}, "held_by": "no bond or hydrogen bond, going by distances", "shortest_distances_Å": {"its H to the face's Mo": 3.62}, "states": {"the surface alone": {"bonded_neighbours_Å": {"Mo80": "Cl82 2.24, Cl84 2.25, Cl81 2.31, Cl83 2.32, Si54 2.49"}, "loewdin_charges_e": {"Mo80": 1.0, "mean of all atoms": 0.04}, "moments_muB": {"cell": 1.0, "Mo80": 0.87}, "gap_eV": {"r²SCAN+rVV10": 0.22, "HSE06-D3(BJ)": 0.75}, "band_edges_from_the_vacuum_eV": {"r²SCAN+rVV10": {"highest_filled": -5.66, "lowest_empty": -5.44}, "HSE06-D3(BJ)": {"highest_filled": -5.88, "lowest_empty": -5.13}}, "dipole_e_Å": -0.23}, "the free molecule": {"bonded_neighbours_Å": {"H85": "H86 0.74", "H86": "H85 0.74"}, "loewdin_charges_e": {"H85": 0.04, "H86": 0.04, "mean of all atoms": 0.04}, "homo_lumo_gap_eV": {"r²SCAN+rVV10": 10.91, "HSE06-D3(BJ)": 11.49}}, "the bound molecule": {"bonded_neighbours_Å": {"Mo80": "Cl81 2.25, Cl83 2.25, Cl84 2.32, Cl82 2.33, Si54 2.48", "H85": "H86 0.74", "H86": "H85 0.74"}, "loewdin_charges_e": {"Mo80": 1.0, "H85": 0.04, "H86": 0.04, "mean of all atoms": 0.04}, "moments_muB": {"cell": 1.0, "Mo80": 0.87}, "gap_eV": {"r²SCAN+rVV10": 0.23, "HSE06-D3(BJ)": 0.74}, "dipole_e_Å": -0.22}}, "vibrations": {"method": "r²SCAN+rVV10, harmonic, with imaginary wavenumbers written as negative", "moving_atoms": "H2", "zero_point_energy_less_the_reactants_eV": 0.03, "wavenumbers_per_cm": [4412, 184, 125, 97, 94, -19]}, "positions_Å": "Si54 10.30 8.67 14.92; Mo80 11.15 8.13 17.19; Cl81 9.42 7.76 18.57; Cl82 11.09 5.90 16.54; Cl83 13.40 8.12 17.28; Cl84 11.03 10.41 17.62; H85 12.69 7.48 20.44; H86 11.98 7.50 20.65"}, "reactions": [{"sort": "transfer of its hydrogen to the fragment's Cl", "equation": "MoCl₄* + H₂ → MoHCl₃* + HCl", "reacting_bonds": {"where_the_path's_search_began": "at the grafted Mo, with the molecule's hydrogen going straight to the Cl", "bonds_to_form": ["H86–Cl81", "Mo80–H85"], "bonds_to_break": ["H85–H86"], "bonds_free_to_break_or_stay": ["Mo80–Cl81"]}, "outcome": "One saddle was found on the path.", "clusters": "A value “on a cluster” is the slab's in HSE06-D3(BJ), plus the named method's less HSE06-D3(BJ)'s on H5Cl4MoSi, which is cut from each structure around the reacting atoms, with H on its 3 cut bonds. A gas is its own cluster. Those runs are the DFT code's, all-electron and scalar-relativistic, with the functionals in x2c-TZVPPall with added diffuse functions, and with no counterpoise correction. CCSD(T) is on restricted Hartree–Fock orbitals, with a frozen core and frozen natural orbitals, in x2c-TZVPPall, and MP2 adds the step to x2c-QZVPPall with diffuse functions, without extrapolating. Whatever the cluster leaves out, such as most of a molecule's binding by dispersion, stays the hybrid's. As a test of the cut, the change from r²SCAN+rVV10 to HSE06-D3(BJ) in the barrier differs by 0.04 eV between cluster and slab, or 4% of that value.", "values": [{"quantity": "barrier, from the bound molecule to the highest saddle", "eV": {"r²SCAN+rVV10": 0.82, "HSE06-D3(BJ)": 0.75, "optB88-vdW": 0.95, "rev-vdW-DF2": 0.89}, "agreement": "The slab's 4 methods with dispersion span 0.20 eV, or 24% of r²SCAN+rVV10's value."}, {"quantity": "energy of the highest saddle, from the reactants apart", "eV": {"r²SCAN+rVV10": 0.79, "CCSD(T) on a cluster": 0.81, "HSE06-D3(BJ)": 0.71, "optB88-vdW": 0.9, "rev-vdW-DF2": 0.85, "ωB97M-V on a cluster": 0.81}, "agreement": "The slab's 4 methods with dispersion agree on the sign, and span 0.19 eV, or 24% of r²SCAN+rVV10's value."}, {"quantity": "reaction energy with all the products on the surface, from the reactants apart", "eV": {"r²SCAN+rVV10": 0.73, "CCSD(T) on a cluster": 0.53, "HSE06-D3(BJ)": 0.53, "optB88-vdW": 0.8, "rev-vdW-DF2": 0.79, "ωB97M-V on a cluster": 0.52}, "agreement": "The slab's 4 methods with dispersion agree on the sign, and span 0.27 eV, or 37% of r²SCAN+rVV10's value."}, {"quantity": "reaction energy with the by-product in the gas, from the reactants apart", "eV": {"r²SCAN+rVV10": 0.95, "CCSD(T) on a cluster": 0.72, "HSE06-D3(BJ)": 0.76, "optB88-vdW": 1.05, "rev-vdW-DF2": 0.99, "ωB97M-V on a cluster": 0.71}, "agreement": "The slab's 4 methods with dispersion agree on the sign, and span 0.29 eV, or 31% of r²SCAN+rVV10's value."}, {"quantity": "desorption energy of the by-product, which includes the surface's relaxation afterwards, with no barrier searched for", "eV": {"r²SCAN+rVV10": 0.22, "CCSD(T) on a cluster": 0.19, "HSE06-D3(BJ)": 0.22, "optB88-vdW": 0.25, "rev-vdW-DF2": 0.2, "ωB97M-V on a cluster": 0.19}, "agreement": "The slab's 4 methods with dispersion agree on the sign, and span 0.05 eV, or 23% of r²SCAN+rVV10's value."}], "states": [{"state": "the path's start", "is": "a minimum", "energy_eV": -0.03, "lengths_Å": {"H86–Cl81": 3.31, "Mo80–H85": 3.66, "H85–H86": 0.74, "Mo80–Cl81": 2.25}, "bonded_neighbours_Å": {"Mo80": "Cl81 2.25, Cl83 2.25, Cl84 2.32, Cl82 2.33, Si54 2.48", "Cl81": "Mo80 2.25", "H85": "H86 0.74", "H86": "H85 0.74"}, "loewdin_charges_e": {"Mo80": 1.0, "Cl81": -0.2, "H85": 0.04, "H86": 0.04, "mean of all atoms": 0.04}, "moments_muB": {"cell": 1.0, "Mo80": 0.87}, "gap_eV": {"r²SCAN+rVV10": 0.23, "HSE06-D3(BJ)": 0.74}, "dipole_e_Å": -0.22}, {"state": "the saddle", "is": "a saddle", "energy_eV": 0.79, "lengths_Å": {"H86–Cl81": 1.46, "Mo80–H85": 1.74, "H85–H86": 1.1, "Mo80–Cl81": 2.85}, "angles_deg": {"H85–H86–Cl81": 163, "Mo80–Cl81–H86": 45, "H86–H85–Mo80": 91, "Cl81–Mo80–H85": 62}, "imaginary_wavenumber_per_cm": 96, "bonded_neighbours_Å": {"Mo80": "H85 1.74, H86 2.07, Cl83 2.23, Cl84 2.29, Cl82 2.30, Cl81 2.85, Si54 2.54", "Cl81": "H86 1.46, Mo80 2.85", "H85": "Mo80 1.74", "H86": "Cl81 1.46, Mo80 2.07"}, "loewdin_charges_e": {"Mo80": 0.9, "Cl81": -0.23, "H85": -0.04, "H86": 0.2, "mean of all atoms": 0.04}, "moments_muB": {"cell": 1.0, "Mo80": 0.87}, "gap_eV": {"r²SCAN+rVV10": 0.3, "HSE06-D3(BJ)": 0.94}, "dipole_e_Å": -0.08}, {"state": "the path's end", "is": "a minimum", "energy_eV": 0.73, "lengths_Å": {"H86–Cl81": 1.29, "Mo80–H85": 1.67, "H85–H86": 1.78, "Mo80–Cl81": 3.71}, "bonded_neighbours_Å": {"Mo80": "H85 1.67, Cl83 2.21, Cl84 2.28, Cl82 2.28, Si54 2.53", "Cl81": "H86 1.29", "H85": "Mo80 1.67", "H86": "Cl81 1.29"}, "loewdin_charges_e": {"Mo80": 0.88, "Cl81": -0.18, "H85": -0.1, "H86": 0.26, "mean of all atoms": 0.04}, "moments_muB": {"cell": 1.0, "Mo80": 0.86}, "gap_eV": {"r²SCAN+rVV10": 0.64, "HSE06-D3(BJ)": 1.3}, "dipole_e_Å": -0.07}, {"state": "the surface after the step", "is": "a minimum", "lengths_Å": {"Mo80–H85": 1.66}, "bonded_neighbours_Å": {"Mo80": "H85 1.66, Cl83 2.22, Cl84 2.28, Cl82 2.28, Si54 2.53", "H85": "Mo80 1.66"}, "loewdin_charges_e": {"Mo80": 0.88, "H85": -0.06, "mean of all atoms": 0.04}, "moments_muB": {"cell": 1.0, "Mo80": 0.86}, "gap_eV": {"r²SCAN+rVV10": 0.75, "HSE06-D3(BJ)": 1.42}, "band_edges_from_the_vacuum_eV": {"r²SCAN+rVV10": {"highest_filled": -5.47, "lowest_empty": -4.71}, "HSE06-D3(BJ)": {"highest_filled": -5.71, "lowest_empty": -4.29}}, "dipole_e_Å": -0.11}, {"state": "the leaving gas", "is": "a molecule of HCl", "lengths_Å": {"H86–Cl81": 1.28}, "bonded_neighbours_Å": {"Cl81": "H86 1.28", "H86": "Cl81 1.28"}, "loewdin_charges_e": {"Cl81": -0.19, "H86": 0.28, "mean of all atoms": 0.05}, "homo_lumo_gap_eV": {"r²SCAN+rVV10": 7.77, "HSE06-D3(BJ)": 8.29}}], "vibrations_at_its_top": {"method": "r²SCAN+rVV10, harmonic, with imaginary wavenumbers written as negative", "moving_atoms": "H2Cl2Mo", "zero_point_energy_less_the_reactants_eV": 0.09, "wavenumbers_per_cm": [1805, 1311, 1145, 810, 665, 478, 405, 250, 168, 118, 113, 105, 92, 67, -81]}, "positions_Å": {"the saddle": "Si54 10.29 8.69 14.93; Mo80 11.39 8.18 17.16; Cl81 8.60 8.07 17.70; Cl82 11.06 5.94 16.71; Cl83 13.62 8.17 17.03; Cl84 11.07 10.37 17.76; H85 10.87 7.75 18.77; H86 9.82 7.85 18.47", "the surface after the step": "Si54 10.33 8.66 14.95; Mo80 11.49 8.17 17.14; Cl82 10.89 6.00 16.83; Cl83 13.70 8.18 17.06; Cl84 10.82 10.25 17.80; H85 10.78 7.82 18.60"}}], "rates": {"about": "Rates are by transition-state theory, from each named method's energies on r²SCAN+rVV10's structures, with a value for each temperature. The spread is the range of the methods' logarithms. rev-vdW-DF2 and optB88-vdW are close kin, so their agreement shows little. Gases are ideal, with their translation, rigid rotation, symmetry number and spin. Calculated vibrations are r²SCAN+rVV10's harmonic ones, of the whole molecule and of the surface's light atoms that it engages. A small imaginary one counts as real, and any under 50 cm⁻¹ is raised to that. Every site is taken to cover 0.2 nm², to match the calculated one, to ignore its neighbours and to trap each molecule that strikes it while it's empty. Desorption follows from that by detailed balance. “At once” marks a constant over kT/h, about 10¹³ s⁻¹, where this theory fails and no spread is given. A reaction's rate is how fast an unreacted site is converted for good, if that were its only reaction. A product can fall back until its by-product leaves, or until a further step uses it up, which is assumed to take a second. Only the time that a site spends unreacted is counted, so a rate can exceed that step's. The rate includes the wait for a molecule, so it can't exceed the collisions, and methods that all reach that limit may still differ on the barrier. Tunnelling, other conformers and a weakly bound molecule's free gliding are left out, so the spread isn't the whole error. These are single steps on an ideal face, and not rates of growth.", "celsius": [150, 250, 350, 450], "gas_pressure_Pa": 10, "log10_collisions_with_a_site_per_second": [5.3, 5.2, 5.2, 5.1], "the_whole_molecule": {"vibrations": "calculated", "entropy_of_adsorption_J_per_mol_K_at_250_C_and_1_bar": -52, "desorption": {"log10_prefactor_per_second_at_250_C": 11.7, "log10_rate_constant_per_second": {"r²SCAN+rVV10": [12.4, 12.3, 12.2, 12.1], "rev-vdW-DF2": [12.4, 12.3, 12.2, 12.1], "optB88-vdW": [12.2, 12.1, 12.1, 12.0], "HSE06-D3(BJ)": [12.3, 12.2, 12.1, 12.0], "spread": [0.2, 0.2, 0.1, 0.1]}}, "log10_share_of_sites_taken_if_it_did_not_react": {"r²SCAN+rVV10": [-7.1, -7.1, -7.0, -6.9], "rev-vdW-DF2": [-7.1, -7.1, -7.0, -6.9], "optB88-vdW": [-7.0, -6.9, -6.9, -6.8], "HSE06-D3(BJ)": [-7.0, -7.0, -6.9, -6.9], "spread": [0.1, 0.2, 0.1, 0.1]}}, "reactions": [{"equation": "MoCl₄* + H₂ → MoHCl₃* + HCl", "vibrations": "calculated", "over_its_transition_state_from_the_bound_molecule": {"log10_prefactor_per_second_at_250_C": 9.2, "arrhenius_activation_energy_eV_at_250_C": {"r²SCAN+rVV10": 0.76, "rev-vdW-DF2": 0.83, "optB88-vdW": 0.89, "HSE06-D3(BJ)": 0.69}, "log10_rate_constant_per_second": {"r²SCAN+rVV10": [0.1, 1.9, 3.0, 3.9], "rev-vdW-DF2": [-0.7, 1.2, 2.5, 3.4], "optB88-vdW": [-1.4, 0.6, 2.0, 3.0], "HSE06-D3(BJ)": [1.0, 2.5, 3.6, 4.4], "spread": [2.4, 1.9, 1.6, 1.4]}}, "log10_reverse_rate_constant_per_second": {"r²SCAN+rVV10": [11.0, 11.0, 11.0, 11.0], "rev-vdW-DF2": [10.9, 10.9, 11.0, 11.0], "optB88-vdW": [10.5, 10.6, 10.7, 10.7], "HSE06-D3(BJ)": [9.6, 9.9, 10.1, 10.2], "spread": [1.4, 1.1, 0.9, 0.8]}, "desorption_of_its_by_product": {"log10_prefactor_per_second_at_250_C": 13.9, "arrhenius_activation_energy_eV_at_250_C": {"r²SCAN+rVV10": 0.15, "rev-vdW-DF2": 0.12, "optB88-vdW": 0.17, "HSE06-D3(BJ)": 0.14}, "log10_rate_constant_per_second": {"r²SCAN+rVV10": [12.1, 12.5, 12.7, 12.8], "rev-vdW-DF2": [12.4, 12.7, 12.9, 13.0], "optB88-vdW": [11.8, 12.2, 12.5, 12.6], "HSE06-D3(BJ)": [12.1, 12.5, 12.7, 12.8], "spread": [0.6, 0.5, 0.4, 0.4]}}, "log10_chance_that_a_colliding_molecule_reacts_before_it_leaves": {"r²SCAN+rVV10": [-12.3, -10.4, -9.1, -8.2], "rev-vdW-DF2": [-13.1, -11.1, -9.7, -8.7], "optB88-vdW": [-13.7, -11.5, -10.1, -9.0], "HSE06-D3(BJ)": [-11.3, -9.6, -8.5, -7.7], "spread": [2.4, 1.9, 1.6, 1.3]}, "log10_rate_per_site_per_second": {"r²SCAN+rVV10": [-7.0, -5.2, -4.0, -3.1], "rev-vdW-DF2": [-7.9, -5.9, -4.5, -3.6], "optB88-vdW": [-8.4, -6.3, -4.9, -3.9], "HSE06-D3(BJ)": [-6.1, -4.4, -3.3, -2.5], "spread": [2.3, 1.9, 1.6, 1.4]}}]}, "notes_on_the_results": {"doubts": ["The fragment is taken as given. By r²SCAN+rVV10 at 250 °C and 10 Pa it forms at 10^-0.7 s⁻¹ for each site."]}, "run_times": ["r²SCAN+rVV10 relaxation, with the learned potential PET-MAD choosing the steps, 5 runs (84 to 86 atoms): 166 to 325 s each on 16 vCPUs (AMD EPYC, Intel Xeon).", "r²SCAN+rVV10 single point, with a search for lower electronic states, 8 runs (84 to 86 atoms): 120 to 393 s each on 16 vCPUs (AMD EPYC, Intel Xeon).", "r²SCAN+rVV10 relaxation of a molecule in the DFT code, with the learned potential PET-MAD choosing the steps, 2 runs (2 atoms): 15 to 56 s each on 8 vCPUs (AMD EPYC, Intel Xeon).", "r²SCAN+rVV10 single point of a molecule in the DFT code, with a search for lower electronic states, 2 runs (2 atoms): 15 to 63 s each on 8 vCPUs (AMD EPYC, Intel Xeon).", "search for the step's paths with the learned potential PET-MAD and D3(BJ) (86 atoms): 980 s on 16 vCPUs (Intel Xeon).", "first guesses at the step's saddles with the learned potential PET-MAD and D3(BJ) (86 atoms): 178 s on 16 vCPUs (AMD EPYC).", "searches for saddles and their ends with a learned potential, and not DFT, 3 runs (86 atoms): 19 to 98 s each on one shared H100.", "turning groups about their bonds, with no energies: 3 s on 4 vCPUs (Intel Xeon).", "checks of the proposed structures with the learned potential PET-MAD and D3(BJ) (86 atoms): 82 s on 8 vCPUs (Intel Xeon).", "r²SCAN+rVV10 search for saddles and their ends in the DFT code, with the learned potential PET-MAD choosing the steps (86 atoms): 1,173 s on 32 vCPUs (Intel Xeon).", "anneals by molecular dynamics, and relaxations with a learned potential, and not DFT (84 atoms): 45 s on one shared H100.", "rev-vdW-DF2 single point of a molecule in the DFT code, with a search for lower electronic states, 2 runs (2 atoms): 9 to 72 s each on 8 vCPUs (AMD EPYC, Intel Xeon).", "optB88-vdW single point of a molecule in the DFT code, with a search for lower electronic states, 2 runs (2 atoms): 10 to 73 s each on 8 vCPUs (AMD EPYC, Intel Xeon).", "HSE06-D3(BJ) single point of a molecule in the DFT code, with a search for lower electronic states, 2 runs (2 atoms): 16 to 67 s each on 8 vCPUs (Intel Xeon).", "rev-vdW-DF2 single point, with a search for lower electronic states (84 atoms): 78 s on 16 vCPUs (AMD EPYC).", "optB88-vdW single point, with a search for lower electronic states (84 atoms): 193 s on 16 vCPUs (Intel Xeon).", "HSE06-D3(BJ) single point, with a search for lower electronic states (84 atoms): 966 s on 16 vCPUs (Intel Xeon).", "rev-vdW-DF2 single points on 4 structures in the DFT code, with a search for lower electronic states (86 atoms): 801 s on 16 vCPUs (Intel Xeon).", "optB88-vdW single points on 4 structures in the DFT code, with a search for lower electronic states (86 atoms): 844 s on 16 vCPUs (Intel Xeon).", "HSE06-D3(BJ) single points on 4 structures in the DFT code, with a search for lower electronic states (86 atoms): 2,630 s on 16 vCPUs (Intel Xeon).", "r²SCAN+rVV10 force constants by finite differences in the DFT code, 6 runs (84 to 86 atoms): 377 to 1,337 s each on 16 vCPUs (AMD EPYC, Intel Xeon).", "r²SCAN+rVV10 force constants by finite differences in the DFT code, 2 runs (2 atoms): 29 to 151 s each on 8 vCPUs (AMD EPYC, Intel Xeon).", "single points of a molecule or a capped cluster in HSE06-D3(BJ), ωB97M-V, r²SCAN+rVV10, in a triple-zeta basis, in the DFT code, 7 runs (2 to 11 atoms): 10 to 291 s each on 8 vCPUs (Intel Xeon).", "CCSD(T) of a molecule or a capped cluster in a triple-zeta basis, with MP2 in a quadruple-zeta one, in the DFT code, 5 runs (9 to 11 atoms): 559 to 3,517 s each on 16 vCPUs (AMD EPYC, Intel Xeon).", "CCSD(T) of a molecule or a capped cluster in a triple-zeta basis, with MP2 in a quadruple-zeta one, in the DFT code, 2 runs (2 atoms): 10 s each on 8 vCPUs (Intel Xeon)."]}